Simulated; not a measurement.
{"formula": "BaSr2Pt9", "space_group": "R-3m", "property": "plasma frequency and Fermi velocity", "method": {"name": "r²SCAN", "program": "The DFT code and BoltzTraP2 26.3.1", "known_error": "In our tests on 28 metals, its plasma frequencies missed the measured ones by 13% in the median and were mostly too high, most of all in the magnets Fe and FeSn, at 1.7 and 2.6 times the measured."}, "notes": ["BoltzTraP2 interpolated the bands from 266 irreducible k-points. The sums over the Fermi surface are at 300 K, without spin–orbit coupling. The plasma frequency is Drude's, unscreened. All electrons are taken to have one mean free path λ, which isn't calculated. Correlations that make electrons heavier are left out."], "values": {"plasma_frequency_eV": 3.12, "rms_fermi_velocity_1e5_m_per_s": 3.88, "resistivity_times_mean_free_path_1e-16_ohm_m2": 21.5, "lowest_plasma_frequency_eV": 2.13, "highest_plasma_frequency_eV": 3.51, "resistivity_times_mean_free_path_along_best_axis_1e-16_ohm_m2": 17.5, "resistivity_times_mean_free_path_along_worst_axis_1e-16_ohm_m2": 40.0}, "structure": {"cell": {"a": 5.539, "c": 26.549}, "sites": [["Ba", "3a", 0, 0, 0], ["Sr", "6c", 0, 0, 0.1409], ["Pt", "3b", 0, 0, 0.5], ["Pt", "6c", 0, 0, 0.3314], ["Pt", "18h", 0.166, 0.834, 0.25]], "relaxed_in": "r²SCAN", "starting_structure": "a calculated one from the Alexandria database"}, "ground_state": {"method": "r²SCAN", "program": "dft", "energy_above_hull_meV_per_atom": 0, "magnetic_order": "none"}, "notes_on_the_results": {"notes": ["The plasma frequency is 3.51 eV in the ab plane and 2.13 along c, with a root mean square of 3.12. On their own k-mesh, these sums have 0.48 states per eV and atom at the Fermi level.", "The resistivity times λ is 17.5 × 10⁻¹⁶ Ω m² in the ab plane and 40.0 along c, with a harmonic mean of 21.5."]}, "run_times": {"this_property": ["r²SCAN single point with band energies (12 atoms, 196 k-points, bands at 42 k-points): 23 s on 4 vCPUs (AMD EPYC).", "r²SCAN single point with band energies, 4 runs (12 atoms, 196 k-points): from 12 s (bands at 98 k-points) to 33 s (bands at 320 k-points) on 16 vCPUs (AMD EPYC), summing to 1.7 min.", "BoltzTraP2, band interpolation and Boltzmann transport, 3 runs (12 atoms, 7 bands): from 3 s (42 irreducible k-points) to 4 s (266 irreducible k-points) on 4 vCPUs (AMD EPYC), summing to 11 s.", "Together these used 30 vCPU-minutes."]}}